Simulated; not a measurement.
{"formula": "AlSb", "space_group": "F-43m", "property": "the band gap in LAK, TASK, mTASK or HLE17, semilocal stand-ins for a hybrid", "method": {"name": "a meta-GGA made for gaps, starting from the crystal as relaxed in r²SCAN+rVV10", "program": "VASP 6.6.1", "settings": {"functional": "TASK"}, "run_in": "TASK", "in_general": "Each meta-GGA is self-consistent on the ground state's structure and magnetic order, without spin–orbit coupling. In our tests against measured gaps, mean errors for s–p semiconductors and wide-gap insulators were: TASK +0.1 and −0.5 eV, mTASK +0.4 and +0.5, LAK −0.2 and −2.4, HLE17 −0.3 and −1.7, and r²SCAN −0.6 and −2.5. All were low for oxides with empty d shells, and TASK averaged −0.7 in oxides and fluorides. VASP gives the levels, and our own scripts find the band edges. Any check in GPAW calls Libxc through a wrapper of our own for LAK and HLE17, and makes some of its PAW files afresh."}, "values": {"band_gap_in_TASK_in_eV": 2.09, "excess_of_the_least_direct_gap_over_the_band_gap_in_TASK_in_eV": 0.95}, "structure": {"cell": {"a": 6.159}, "sites": [["Al", "4a", 0, 0, 0], ["Sb", "4c", 0.25, 0.25, 0.25]], "relaxed_in": "r²SCAN+rVV10", "starting_structure": "a measured one from the Crystallography Open Database"}, "notes_on_the_results": {"notes": ["Band gap in TASK, by VASP, on the structure that r²SCAN+rVV10 gave: 2.09 eV, indirect, from Γ to a point near k = (0.92, 0, 0). The least direct gap is 3.04 eV, at Γ. Here k is in the reciprocal axes of the conventional cell.", "Band gap in r²SCAN+rVV10 itself, by our DFT code in the ground state: 1.44 eV, indirect, from Γ to a point near k = (0.89, 0, 0)."]}, "run_times": {"this_calculation": ["VASP, TASK ground state and band-edge search (2 atoms, 6×6×6 k-mesh): 33 s on 16 vCPUs (AMD EPYC)."]}}